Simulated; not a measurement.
{"subject": "Segregation of Si to the coincidence interface of Cu(111) with Ti-terminated TiN(111)", "series": ["Guests at the coincidence interface of Cu(111) with Ti-terminated TiN(111), in which the guest changes", "Si at the interfaces of Cu (fcc), in which the other material or the faces that meet changes"], "method": "Plane-wave PAW r²SCAN, at a cutoff of 510 eV, with no spin–orbit coupling, zero-point energy or entropy. The periodic cell has 147 sites and one guest for every 0.66 nm² of the interface, 8.8 Å from its images. Its size is fixed, and its second interface, whose atoms are held, is 14.7 Å away across the Cu. The learned potential PET-MAD proposed forms at the interface from 47 starts. r²SCAN relaxed 6 of those forms, mostly the likeliest to be lowest. The perfect crystal, in a cell of 108 sites, was searched likewise. The starts had the guest both on sites and in holes, and an atom that it replaces goes to the perfect crystal. A guest beside a vacancy wasn't tried, and a large one may lie lower there. Nor was it tried on the sites of the TiN or inside that, where it may lie lower. Relaxations ran to 0.015 eV/Å, looser than the program's default, on 6 k-points with a Gaussian smearing of 0.25 eV. Each energy is a single point on 35 k-points, at a smearing of 0.15 eV, with a search for lower electronic states, extrapolated to no smearing. In those the program solves a few k-points and interpolates to the rest, which isn't its default, and the search's trials take a coarser mesh. The other cells' meshes are about as dense. The other methods are such single points on r²SCAN's lowest structures, scaled to their own volume of Cu: PBEsol (480 eV, lengths × 0.9964) and RPBE (480 eV, lengths × 1.0269). Neighbours are an element's atoms up to 1.25 times as far as its nearest. A Bader charge is left out where the program warned that the basins are ill-defined. A segregation energy is a form's energy less that of the guest's lowest form in the perfect crystal, so a negative one means that the interface binds it. Whether the guest would dissolve or precipitate isn't tested.", "known_errors": "In our tests on 6 cases at interfaces, twice the area moved the lowest segregation energy by 0.04 eV on average (8% of the mean size, and at most 0.11 eV), and the change in the work of separation by 0.07 eV on average (8% of the mean size, and at most 0.18 eV). Harder searches on other potentials found a form over 0.05 eV lower, in the bulk or at the interface, in none of 20 random cases, and on the faces in 4 of 20. None of those tests had a compound wire or SiO2. ", "lab_check": "Too few measurements could be compared to pass or fail our segregation energies at interfaces. Against the only one, a loosely measured enthalpy at Al's interface with Al₂O₃, r²SCAN bound the guest too weakly, by 57% of the measured size.", "clean_interface": {"method": "r²SCAN", "surface_cells_of_wire_and_partner": [4, 3], "angle_between_their_shortest_lattice_vectors_deg": 30.0, "wire_strain_percent": 0, "partner_principal_strains_percent": [-2.4, -2.4], "wire_thickness_A": 14.7, "partner_thickness_A": 9.6, "wire_atoms_in_a_full_layer": 12, "wire_atoms_added_at_the_interface": 0, "wires_outer_layers": [{"atoms": 12, "spacing_from_the_partners_first_layer_A": 2.27}], "pairs_across_the_interface": {"Cu-N": {"shortest_A": 3.52}, "Cu-Ti": {"shortest_A": 2.5, "within_3.5_A": {"pairs_per_nm2": 54.2, "mean_A": 2.87}}}, "work_of_separation_J_m2": 3.65, "work_of_parting_one_layer_within_the_wire_J_m2": 3.0, "found_by": "learned potentials' searches over translations and the number of the wire's atoms, with the lowest forms relaxed in r²SCAN. The orientation and termination were chosen, and the interface was kept sharp."}, "in_the_perfect_crystal": [{"form": "in place of Cu", "r²SCAN": {"site_without_the_guest": {"neighbours": "12 Cu at a mean 2.53 Å", "Voronoi_volume_A3": 11.4}, "guest_to_neighbours_A": {"Cu": [2.52, 2.52, 2.52, 2.52, 2.52, 2.52, 2.52, 2.52, 2.52, 2.52, 2.52, 2.52]}, "guest_Voronoi_volume_A3": 11.3, "largest_move_of_the_host_A": 0.02, "guest_Bader_charge_e": 0.1, "guest_Hirshfeld_moment_muB": 0.0}, "PBEsol": {"guest_Hirshfeld_moment_muB": 0.0}, "RPBE": {"guest_Hirshfeld_moment_muB": 0.0}}], "at_the_interface": [{"form": "in place of Cu, 1.1 Å from the plane", "such_places_per_nm2": 4.52, "r²SCAN": {"site_without_the_guest": {"neighbours": "9 Cu at a mean 2.55 Å and 3 Ti at a mean 2.75 Å", "Voronoi_volume_A3": 12.3}, "guest_to_neighbours_A": {"Cu": [2.36, 2.36, 2.36, 2.59, 2.59, 2.59, 2.67, 2.67, 2.68], "Ti": [2.73, 2.74, 2.74]}, "guest_Voronoi_volume_A3": 12.0, "largest_move_of_the_host_A": 0.06, "guest_Bader_charge_e": -0.39, "guest_Hirshfeld_moment_muB": 0.0, "segregation_energy_eV": -0.59}, "PBEsol": {"guest_Hirshfeld_moment_muB": 0.0}, "RPBE": {"guest_Hirshfeld_moment_muB": 0.0}}, {"form": "in place of Cu, 1.2 Å from the plane (the roomiest site)", "such_places_per_nm2": 13.55, "r²SCAN": {"site_without_the_guest": {"neighbours": "9 Cu at a mean 2.54 Å and 2 Ti at a mean 2.81 Å", "Voronoi_volume_A3": 12.5}, "guest_to_neighbours_A": {"Cu": [2.34, 2.44, 2.44, 2.46, 2.58, 2.61, 2.62, 2.64, 2.7], "Ti": [2.59, 2.9, 2.9]}, "guest_Voronoi_volume_A3": 12.2, "largest_move_of_the_host_A": 0.39, "guest_Hirshfeld_moment_muB": 0.0, "segregation_energy_eV": -0.35}}, {"form": "in place of Cu, 3.2 Å from the plane", "such_places_per_nm2": 13.55, "r²SCAN": {"site_without_the_guest": {"neighbours": "12 Cu at a mean 2.54 Å", "Voronoi_volume_A3": 11.5}, "guest_to_neighbours_A": {"Cu": [2.47, 2.48, 2.5, 2.5, 2.51, 2.53, 2.53, 2.54, 2.55, 2.57, 2.57, 2.59]}, "guest_Voronoi_volume_A3": 11.4, "largest_move_of_the_host_A": 0.03, "guest_Bader_charge_e": 0.08, "guest_Hirshfeld_moment_muB": 0.0, "segregation_energy_eV": -0.06}}, {"form": "in place of Cu, 3.2 Å from the plane (the tightest site)", "such_places_per_nm2": 4.52, "r²SCAN": {"site_without_the_guest": {"neighbours": "12 Cu at a mean 2.53 Å", "Voronoi_volume_A3": 11.4}, "guest_to_neighbours_A": {"Cu": [2.47, 2.47, 2.48, 2.52, 2.52, 2.52, 2.53, 2.53, 2.53, 2.56, 2.56, 2.56]}, "guest_Voronoi_volume_A3": 11.3, "largest_move_of_the_host_A": 0.03, "guest_Bader_charge_e": 0.09, "guest_Hirshfeld_moment_muB": 0.0, "segregation_energy_eV": -0.04}}, {"form": "interstitial, 0.8 Å from the plane", "such_places_per_nm2": 4.52, "r²SCAN": {"nearest_site_of_the_clean_cell_A": 1.48, "guest_to_neighbours_A": {"Cu": [2.3, 2.3, 2.3, 2.33, 2.56, 2.57, 2.57], "Ti": [2.63, 2.63, 2.63]}, "guest_Voronoi_volume_A3": 11.4, "largest_move_of_the_host_A": 0.87, "guest_Bader_charge_e": -0.3, "guest_Hirshfeld_moment_muB": 0.0, "segregation_energy_eV": 0.24}}, {"form": "interstitial, 1.0 Å from the plane", "such_places_per_nm2": 4.52, "r²SCAN": {"nearest_site_of_the_clean_cell_A": 1.47, "guest_to_neighbours_A": {"Cu": [2.26, 2.26, 2.27, 2.6, 2.61, 2.61, 2.61, 2.61, 2.62], "Ti": [2.74, 2.74, 2.74]}, "guest_Voronoi_volume_A3": 11.5, "largest_move_of_the_host_A": 0.84, "guest_Bader_charge_e": -0.22, "guest_Hirshfeld_moment_muB": 0.0, "segregation_energy_eV": 0.25}}], "lowest_form": {"segregation_energy_eV": {"r²SCAN": -0.59, "PBEsol": -0.55, "RPBE": -0.54}, "agreement": "The methods agree on the sign. In r²SCAN, PBEsol and RPBE the interface binds the guest. They span 0.05 eV, or 8% of the largest."}, "cohesion": {"method": "The cell is parted between its two materials by 13 Å of vacuum, with a dipole correction, and relaxed. The change in the work of separation is the guest's energy on the faces less that in its lowest form at the interface (Rice and Wang's measure), so a positive one strengthens it and a negative one embrittles it. This is ideal brittle parting, with no plasticity, and it matters only as far as the guest gathers there. r²SCAN relaxed 5 of the potential's forms on the faces. The two materials stay joined at the cell's second interface.", "lab_check": "This sort missed its lab check, of the sign of a guest's effect on adhesion. With the guest in the lowest form that counted on either face, r²SCAN (in some cases r²SCAN+rVV10) had the right sign in 12 of 13 cases where it lowers a measured adhesion, and in 6 of 11 where it raises one (3 of 11 before we found values on oxides' faces unsound, and stopped counting them). With the guest kept on the wire's face those were 9 of 13 and 9 of 11. Most of the measurements are loose, and a bare face can be far more reactive than a real one.", "doubts": ["Some of these results are doubtful; see the notes after them."], "with_the_guest_on_the_face_of_the_wire": {"form": "in place of Cu, in the outermost plane of the face of Cu", "r²SCAN": {"site_without_the_guest": {"neighbours": "9 Cu at a mean 2.52 Å"}, "guest_to_neighbours_A": {"Cu": [2.5, 2.5, 2.5, 2.5, 2.5, 2.5, 2.53, 2.54, 2.54]}, "largest_move_of_the_host_A": 0.06, "guest_Bader_charge_e": 0.0, "guest_Hirshfeld_moment_muB": 0.0, "change_in_work_function_eV": -0.01, "segregation_energy_eV": -0.44}, "PBEsol": {"guest_Hirshfeld_moment_muB": 0.0}, "RPBE": {"guest_Hirshfeld_moment_muB": 0.0}, "change_in_work_of_separation_eV_per_guest": {"r²SCAN": 0.15, "PBEsol": 0.16, "RPBE": 0.25}, "at_this_coverage": {"r²SCAN": {"J_m2": 0.04, "percent_of_the_clean_work": 1.0}}, "agreement": "The methods agree on the sign. In r²SCAN, PBEsol and RPBE it raises the work of separation of the interface. They span 0.10 eV, or 40% of the largest."}, "with_the_guest_on_the_face_of_the_other_material": {"form": "added, 1.9 Å beyond the outermost plane of the face of TiN", "r²SCAN": {"guest_to_neighbours_A": {"Ti": [2.52, 2.52, 2.52]}, "largest_move_of_the_host_A": 0.02, "guest_Bader_charge_e": -1.16, "guest_Hirshfeld_moment_muB": 0.06, "change_in_work_function_eV": 0.2, "segregation_energy_eV": -0.02}, "PBEsol": {"guest_Hirshfeld_moment_muB": 0.0}, "RPBE": {"guest_Hirshfeld_moment_muB": 0.04}, "change_in_work_of_separation_eV_per_guest": {"r²SCAN": 0.57, "PBEsol": 0.63, "RPBE": 0.38}, "at_this_coverage": {"r²SCAN": {"J_m2": 0.14, "percent_of_the_clean_work": 3.8}}, "agreement": "The methods agree on the sign. In r²SCAN, PBEsol and RPBE it raises the work of this parting, which isn't the easiest. They span 0.25 eV, or 40% of the largest."}, "notes_on_the_results": {"doubts": ["In r²SCAN, PBEsol and RPBE, on the faces, the cell without the guest is magnetic, and the guest can change its moments.", "The clean Cu parts more easily within itself, so this isn't where the joint would break, and its own atoms may also gain by staying on the other face."]}}, "structure": {"about": "The lowest form at the interface, relaxed in r²SCAN, in Å, from the guest outwards. The interface is normal to z.", "cell": [[7.585, 4.379, 0.0], [-7.585, 4.379, 0.0], [0.0, 0.0, 24.258]], "atoms": "Si 0.00 0.00 0.00; Cu -2.35 0.00 -0.07; Cu 1.19 -2.03 -0.08; Cu 1.18 2.04 -0.08; Cu -0.04 -1.44 -2.15; Cu -1.23 0.76 -2.15; Cu 1.27 0.69 -2.15; Cu -1.34 -2.31 -0.10; Cu 2.67 0.00 -0.09; Cu -1.33 2.32 -0.10; Ti 1.64 0.00 2.19; Ti -0.83 -1.42 2.18; Ti -0.84 1.42 2.18; Cu -2.54 -1.47 -2.18; Cu 2.54 -1.47 -2.18; Cu 0.00 2.94 -2.18; N 0.84 -1.47 3.35; N 0.83 1.47 3.35; N -1.71 0.00 3.35; Ti 1.70 -2.95 2.20; Ti 1.69 2.96 2.20; Ti -3.42 0.00 2.20; Cu -3.86 -2.06 -0.10; Cu -3.86 2.07 -0.10; Cu 1.29 -3.61 -2.16; Cu -3.77 0.69 -2.16; Cu 2.48 2.93 -2.15; Cu 3.82 0.76 -2.16; Cu 1.26 -0.73 -4.22; Cu -1.27 -0.72 -4.22; Cu 0.00 1.46 -4.22; Ti -0.01 0.00 4.58; N 3.35 0.00 3.35; N -1.69 -2.91 3.34; N -1.69 2.91 3.34; Ti 4.22 -1.43 2.19; Ti 4.22 1.43 2.19; Cu 5.06 0.00 -0.01; Cu -5.06 0.00 0.00; Cu 0.00 -2.91 -4.21; Cu 2.52 1.46 -4.21; Cu -2.53 1.46 -4.21; Ti 2.52 1.46 4.57; Ti 2.52 -1.46 4.57; Ti -0.01 -2.92 4.57; Ti -0.01 2.92 4.57; Ti -2.54 -1.46 4.57; Ti -2.54 1.46 4.57; N -4.22 1.47 3.35; N -4.22 -1.47 3.35; Cu 5.02 -1.45 -2.16; Cu -2.52 -2.92 -4.23; Cu 3.79 -0.72 -4.23; Cu -1.27 3.65 -4.23; Cu -3.80 -0.73 -4.23; N 1.67 0.00 5.84; N -0.85 -1.46 5.84; N -0.85 1.46 5.84; Cu -0.01 0.00 -6.29; Cu 6.33 0.70 -2.16; N 1.67 -2.92 5.84; N 1.67 2.92 5.84; Cu -5.05 1.46 -4.23; N -3.38 0.00 5.84; Cu 2.52 0.00 -6.29; Cu 1.26 -2.19 -6.29; Cu 1.26 2.19 -6.29; Cu -2.53 0.00 -6.29; Cu -1.27 -2.19 -6.29; Cu -1.27 2.19 -6.29; Ti 5.05 0.00 4.57; Ti -5.07 0.00 4.58; Ti 6.70 0.00 2.19; Ti 0.83 -1.46 7.11; Ti 0.83 1.47 7.11; Ti -1.70 0.00 7.11; N 4.20 -1.46 5.84; N 4.20 1.46 5.84; Cu -7.44 0.00 -0.09; N -6.77 0.00 3.35; Cu -6.32 -0.72 -4.23; Cu 3.79 2.19 -6.29; Cu 3.79 -2.19 -6.29; Ti 3.35 0.00 7.11; Ti -1.70 -2.91 7.11; Ti -1.70 2.92 7.11; Cu 5.05 0.00 -6.29; Cu -5.06 0.00 -6.30; N -0.01 0.00 8.31; Ti -4.22 -1.46 7.11; Ti -4.22 1.47 7.11; Cu 1.25 0.74 -8.35; Cu 0.00 -1.46 -8.35; Cu -1.28 0.73 -8.35; N 2.52 -1.46 8.35; N 2.52 1.46 8.35; N -0.01 -2.92 8.35; N -0.01 2.92 8.35; Cu 2.52 -1.46 -8.35; N -2.54 -1.46 8.35; Cu -0.01 2.92 -8.36; N -2.54 1.46 8.35; Cu -2.54 -1.46 -8.36; N 6.73 0.00 5.84; Cu 3.78 0.73 -8.35; Cu -1.27 -3.64 -8.35; Cu 1.25 -3.65 -8.35; Cu 2.53 2.92 -8.35; Cu -3.80 0.74 -8.35; Ti 1.64 0.00 9.49; Ti -0.84 -1.43 9.49; Ti -0.84 1.44 9.49; N 5.04 0.00 8.31; N -5.07 0.00 8.31; Ti -6.76 0.00 7.11; Cu 7.58 0.00 -6.29; Cu 5.05 -1.46 -8.35; Ti 1.69 -2.94 9.49; Ti 1.69 2.95 9.49; Ti -3.41 0.00 9.49; Ti 4.22 -1.43 9.49; Ti 4.22 1.44 9.49; Cu 1.26 -0.70 -10.42; Cu -0.04 1.45 -10.42; Cu -1.25 -0.75 -10.42; Cu 2.52 1.46 -10.41; Cu -0.01 -2.92 -10.41; Cu -2.54 1.46 -10.41; Cu 2.49 -2.93 -10.41; Cu 1.28 3.63 -10.42; Cu -3.79 -0.70 -10.42; Cu 3.80 -0.75 -10.42; Ti 6.70 0.00 9.49; Cu 5.02 1.45 -10.42; Cu -0.01 0.00 11.70; Cu 1.18 -2.07 11.77; Cu 1.19 2.07 11.77; Cu -2.41 0.01 11.77; Cu 2.65 0.01 11.77; Cu -1.34 -2.31 11.77; Cu -1.35 2.31 11.77; Cu 6.32 -0.70 -10.42; Cu -3.87 2.07 11.77; Cu -3.88 -2.07 11.77; Cu 5.04 0.00 11.70; Cu -5.07 0.00 11.70; Cu -7.46 0.01 11.77"}, "run_times": ["relaxations with the learned potential PET-MAD, which propose the guest's sites, 3 runs (108 to 147 atoms): 118 to 445 s each on 16 vCPUs (AMD EPYC, Intel Xeon).", "r²SCAN relaxation, 14 runs (108 to 148 atoms): 95 to 1,374 s each on 8 vCPUs (AMD EPYC, Intel Xeon).", "r²SCAN single point, with a search for lower electronic states, in the DFT code, 3 runs (108 to 147 atoms): 36 to 212 s each on one H200.", "r²SCAN single point, with a search for lower electronic states, in the DFT code, 7 runs (108 to 148 atoms): 763 to 4,331 s each on 16 vCPUs (AMD EPYC, Intel Xeon).", "PBEsol stresses of the perfect crystal, for its lattice, in the DFT code (1 atoms): 4 s on 16 vCPUs (AMD EPYC).", "PBEsol single point, with a search for lower electronic states, in the DFT code, 4 runs (108 to 147 atoms): 22 to 71 s each on one H200.", "RPBE stresses of the perfect crystal, for its lattice, in the DFT code (1 atoms): 5 s on 16 vCPUs (AMD EPYC).", "RPBE single point, with a search for lower electronic states, in the DFT code, 3 runs (108 to 147 atoms): 25 to 65 s each on one H200.", "RPBE single point, with a search for lower electronic states, in the DFT code, 4 runs (108 to 148 atoms): 30 to 74 s each on one H100.", "PBEsol single point, with a search for lower electronic states, in the DFT code, 3 runs (147 to 148 atoms): 30 to 74 s each on one H100.", "r²SCAN relaxation, 7 runs (147 to 148 atoms): 27 to 54 s each on one H100.", "r²SCAN single point, with a search for lower electronic states, in the DFT code, 2 runs (147 to 148 atoms): 185 to 205 s each on one H100."]}